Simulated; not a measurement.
{"title": "Y dissolved in HfN", "series": ["Guests in HfN, on the Hf site", "Y in conducting nitrides, on a metal's site"], "method": "Plane-wave PAW DFT in our DFT code, in a neutral periodic cell of the ideal crystal, of fixed size, at 0 K, with no zero-point energy or spin–orbit coupling. The learned potential PET-OMat-S 1.0 proposed starting structures, and gives none of the values. r²SCAN relaxed them with quicker settings: a 2×2×2 k-mesh, a smearing of 0.2 eV, coarser grids, larger cores for a host's late metals, and plane waves that fade out around 390 eV. r²SCAN's energies are single points at those structures, on a 6×6×6 mesh (interpolated from a coarser one) with that cutoff at 510 eV and a search for lower electronic and magnetic states, and are extrapolated from a smearing of 0.1 eV to none. PBEsol, RPBE and optB86b-vdW gave single points on the coarse mesh, with spin only where r²SCAN has moments and with those structures stretched to each one's own lattice, and take r²SCAN's correction for the mesh.", "definitions": "A solution energy is that of putting one guest atom in the crystal, and is positive where that costs energy. The guest comes from hexagonal close-packed Y. A removed host atom goes to a reservoir at either of two limits. Each is where the host meets that pure element (hexagonal close-packed Hf; N₂ gas) or, if that comes first, where the other element's vacancies cost nothing. Each method has its own limits, which are named as in r²SCAN. These are outer bounds, which ignore antisites, the host's other compounds and any that the guest would form. A relaxation volume is by how much the defect would swell a free crystal, from the cell's pressure. The strain energy is roughly what that swelling would take off the solution energy, and hasn't been taken off. A route's highest saddle includes the making of any vacancy, and so is its activation energy in equilibrium, along its easiest direction. Routes and sites that aren't listed aren't compared, and may be lower.", "known_errors": "These solution energies haven't been checked against measurements. In compounds, activation energies were on average 51% off the measured ones, and 9 of 10 were too high. That misses our mark for the values. In tests, a final mesh 1.6 times as dense moved 9 solution energies by 0.03 eV on average (0.9% of their size, and 0.06 eV at most). Cells of twice the size moved 15 solution energies by 0.05 eV on average (1.4% of their size, and 0.19 eV at most). VASP in our DFT code's place moved 9 solution energies by 0.01 eV on average (0.3% of their size, and 0.03 eV at most).", "host": {"name": "HfN", "structure": "rock salt", "space_group": "Fm-3m (225)", "r²SCAN lattice constants, Å": [4.526, 4.526, 4.526], "r²SCAN bulk modulus, GPa": 282, "supercell": "128 sites, at least 12.8 Å from their images", "formation energy, eV per atom": {"r²SCAN": -1.88, "PBEsol": -1.88, "RPBE": -1.46, "optB86b-vdW": -1.88}, "r²SCAN mean Bader charges, e": {"Hf": 2.02, "N": -2.02}, "r²SCAN chemical potentials, in eV from the pure elements'": {"Hf-rich (where N vacancies cost nothing)": {"Hf": -0.43, "N": -3.33}, "N-rich (where Hf vacancies cost nothing)": {"Hf": -1.31, "N": -2.44}}}, "sites": {"on the Hf site": {"solution energy, eV": {"against pure Hf": {"r²SCAN": -0.13, "PBEsol": 0.04, "RPBE": -0.12, "optB86b-vdW": -0.09}, "Hf-rich (where N vacancies cost nothing)": {"r²SCAN": -0.56, "PBEsol": -0.31, "RPBE": -0.49, "optB86b-vdW": -0.41}, "N-rich (where Hf vacancies cost nothing)": {"r²SCAN": -1.45, "PBEsol": -2.21, "RPBE": -1.25, "optB86b-vdW": -2.07}}, "agreement": "r²SCAN, PBEsol, RPBE and optB86b-vdW put its value against pure Hf from -0.13 to 0.04 eV, a spread of 131% of r²SCAN's value, and differ on its sign.", "in r²SCAN": {"guest's nearest atoms' distances, Å": {"N": [2.34, 2.34, 2.34, 2.34, 2.34, 2.34]}, "guest's Bader charge, e": 1.74, "guest's Bader volume, Å³": 11.7, "guest's moment, μB": 0.0, "relaxation volume, Å³": 4.7, "those distances in the perfect crystal, Å": {"N": [2.26, 2.26, 2.26, 2.26, 2.26, 2.26]}, "guest's distance from the site, Å": 0.0, "largest move of a host atom, Å": 0.08, "strain energy of the fixed cell, eV": 0.01, "atoms around the guest (x y z from it, Å)": "N 0.00 0.00 -2.34; N 0.00 0.00 2.34; N 0.00 -2.34 0.00; N -2.34 0.00 0.00; N 2.34 0.00 0.00; N 0.00 2.34 0.00; Hf -2.27 0.00 2.27; Hf 2.27 0.00 -2.27; Hf 0.00 2.27 -2.27; Hf 0.00 -2.27 2.27; Hf -2.27 2.27 0.00; Hf 2.27 -2.27 0.00; Hf -2.27 -2.27 0.00; Hf 2.27 2.27 0.00; Hf -2.27 0.00 -2.27; Hf 0.00 -2.27 -2.27; Hf 2.27 0.00 2.27; Hf 0.00 2.27 2.27"}}}, "compared": {"Hf-rich (where N vacancies cost nothing)": {"each route's highest saddle over the guest on its lowest site, eV": {"by Hf vacancies": {"r²SCAN": 5.53, "PBEsol": 6.7, "RPBE": 5.09, "optB86b-vdW": 6.34}}}, "N-rich (where Hf vacancies cost nothing)": {"each route's highest saddle over the guest on its lowest site, or in a pair with a vacancy where that lies lower, eV": {"by Hf vacancies": {"r²SCAN": 4.67, "PBEsol": 4.83, "RPBE": 4.35, "optB86b-vdW": 4.71}}, "such a pair's depth under the lowest site, with its vacancy paid for and with no clusters, eV": {"on Hf sites": {"r²SCAN": 0.03, "PBEsol": 0.03, "RPBE": 0.03, "optB86b-vdW": 0.03}}}}, "run_times": ["r²SCAN relaxation of the perfect supercell, in our DFT code (128 atoms): 129 s on 16 vCPUs (AMD EPYC).", "r²SCAN single points at the full cutoff, on the fine mesh with a search for lower electronic states, and on the coarse mesh, in our DFT code, 2 runs (128 atoms): 49 s each on one H100.", "single points in PBEsol, RPBE, optB86b-vdW, in our DFT code (128 atoms): 206 s on 8 vCPUs (AMD EPYC).", "relaxations of a reference crystal or molecule in each functional, in our DFT code, 8 runs (2 atoms): 8 to 22 s each on 8 vCPUs (AMD EPYC).", "a search for single sites' forms with the learned potential PET-OMat-S 1.0, which only proposes structures (128 atoms): 43 s on 4 vCPUs (AMD EPYC).", "r²SCAN relaxations of one site, in our DFT code (128 atoms): 186 s on 8 vCPUs (Intel Xeon 6975P-C).", "single points in PBEsol, RPBE, optB86b-vdW, in our DFT code (128 atoms): 12 s on one H100."]}